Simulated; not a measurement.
{"formula": "Ce2Zr2O7", "space_group": "Fd-3m", "property": "a calculation that gave no result", "of": {"calculation": "a slab", "settings": {"faces": 3, "most_electrons": 3000, "hybrid_electrons": 1650, "states": true, "thickness": 12, "hybrid": true}, "face": "(3 3 1)", "cut": "1 of 2"}, "method": {"name": "a slab, for the crystal as relaxed in r²SCAN+U (U = 1 eV on Ce)", "program": "dft"}, "notes": ["The remaining notes are on the crystal's structure and ground state.", "In our tests on UO₂, CeO₂ and CeF₃, the gap in r²SCAN+U was about 1 to 3 eV too narrow (against the measured gaps in Chen and Kaltsoyannis, J. Phys. Chem. C 126, 11426, 2022; Lukens et al., Chemical Science, 2023; and Itoh et al., Journal of Luminescence, 2009).", "r²SCAN+U can choose the wrong magnetic order, or give one to a crystal that really has none."], "caution": "The crystal's structure or ground state is in some doubt; see the notes after the results.", "structure": {"origin_choice": 2, "cell": {"a": 10.756}, "sites": [["Ce", "16c", 0, 0, 0], ["Zr", "16d", 0.5, 0.5, 0.5], ["O", "8a", 0.125, 0.125, 0.125], ["O", "48f", 0.4171, 0.125, 0.125]], "relaxed_in": "r²SCAN+U (U = 1 eV on Ce)", "starting_structure": "a calculated one from the Materials Project"}, "ground_state": {"method": "r²SCAN+U", "program": "dft", "energy_above_hull_meV_per_atom": 0, "magnetic_order": "ferromagnetic", "kind_of_order_is_decided_in_this_method": false}, "notes_on_the_results": {"notes": ["The slab of (3 3 1) gave no values. A run needed more time or memory than it was given.", "The remaining notes are on the crystal's structure and ground state.", "The magnetic order is undecided, since the lowest states are too close to rank with confidence.", "An order of the f orbitals shifts atoms by up to 0.01 Å, which is averaged out in the structure that is given."]}, "run_times": {"this_calculation": ["The learned potential PET-OMat, first guess at the structure, which DFT may not use (22 atoms): 7 s on 4 vCPUs (AMD EPYC).", "The learned potential PET-OMat, screening and relaxations of candidate slabs, 5 runs: from 7 s (at most 96 atoms) to 5.2 min (at most 200 atoms, 4 faces) on 16 vCPUs, summing to 12 min.", "r²SCAN+U single point, with its SCF unconverged, 2 runs (66 atoms, 9 k-points, spin-polarised, cell with vacuum): 3.9 to 4.9 h each on 16 vCPUs.", "r²SCAN+U single point, with its SCF unconverged, 6 runs (spin-polarised, cell with vacuum): from 13 min (110 atoms, 6 k-points) to 3.0 h (66 atoms, 64 k-points) on 32 vCPUs, summing to 6.7 h.", "r²SCAN+U single point (66 atoms, 9 k-points, spin-polarised, cell with vacuum): 52 min on 32 vCPUs (Intel Xeon).", "r²SCAN+U single point (22 atoms, 36 k-points, spin-polarised): 93 s on 4 vCPUs (AMD EPYC).", "r²SCAN+U single point, out of memory, 3 runs (spin-polarised, cell with vacuum): from 2 s (66 atoms, 64 k-points) to 15 s (176 atoms, 6 k-points) on 32 vCPUs, summing to 29 s.", "r²SCAN+U single point, out of memory, 2 runs (110 atoms, 6 k-points, spin-polarised, cell with vacuum): 2 s each on 16 vCPUs (AMD EPYC).", "r²SCAN+U single point with band energies (22 atoms, 3×3×3 k-mesh, bands at 1 k-point, spin-polarised): 37 s on 4 vCPUs (AMD EPYC).", "HSE06 single point with band energies (22 atoms, 3×3×3 k-mesh, bands at 2 k-points, spin-polarised): 49 min on 16 vCPUs (AMD EPYC).", "Together these used 399 vCPU-hours."]}}